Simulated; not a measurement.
{"material": "P-3m1 Co₂AlSi₂(0001) on Fm-3m Ir₂P(111)", "family": "joints between two conductors", "design": {"substrate": "Ir2P", "film": "Co2AlSi2", "fit": 1}, "method": "One abrupt interface between two stoichiometric slabs in vacuum, at 0 K, with the film strained to the substrate. Indices are on the axes of each space group's standard setting. Each crystal was relaxed beforehand in r²SCAN+rVV10 in VASP. The learned potential PET-MAD ranked its faces and endings, and with D3 chose the arrangement, and but for magnetic metals and some other magnets set the film's thinning and inner displacements and each slab's far face, which DFT holds as they are. r²SCAN+rVV10 in our DFT code (PAW, 480 eV, dipole correction) relaxed up to 6 Å on each side of the interface, and the same atoms of each slab alone, for up to three pairs of endings. The values are those of the pair with the highest work of separation less the cost of its two cuts, which is the potential's less what the bare slabs gain in DFT.", "check_against_measurements": {"summary": "The works were compared with published values for 30 pairs. The 6 pairs of solid elements, whose values rest on estimated surface energies, were 0.27 J/m² off (root mean square), but the 24 of a metal on a carbide, nitride or boride, mostly measured as liquid drops and then raised by 28% (the median by which the solid metals' calculated surface energies exceed their liquids' measured surface tensions), were 1.3 J/m² too high on average, and their differences hardly beat predicting none (1.15 against 1.26 J/m²). The work functions of 41 faces, nearly all of elements, were 0.31 eV off, and 0.11 eV too low on average. Works between other compounds, and the distance, are unchecked. About a fifth of the library was added after this comparison: most of its magnets, ordered alloys and semimetals, every crystal of over 24 atoms, and those with Pr, Nd or a noble gas.", "properties": {"work of separation": {"bar": "missed, with an error in a change of 1.18 J/m², against a bar of 0.45 and 1.44 for predicting no change", "least_change_taken_as_resolved": "1.45 J/m²"}, "contact potential": {"bar": "missed, with an error in a change of 0.41 eV, against a bar of 0.30 and 0.82 for predicting no change", "least_change_taken_as_resolved": "0.45 eV"}}}, "warnings": ["Nothing tests how far the two crystals would react in time, or whether this interface could be grown. Other faces, endings or oxygen contents can give very different values."], "substrate": {"formula": "Ir2P", "space_group": "Fm-3m", "lattice_lengths_A": [5.531, 5.531, 5.531], "face": "(111)", "cells_in_the_ending": 1, "outer_planes_before_relaxing": "Ir, P at 0.8 Å, Ir at 1.6 Å", "on_the_relaxed_bare_face": "each element's outermost atom lies at a depth of 0.0 Å for Ir and 0.7 Å for P", "bare_work_function_eV": 5.04}, "film": {"formula": "Co2AlSi2", "space_group": "P-3m1", "lattice_lengths_A": [3.884, 3.884, 4.58], "face": "(0001)", "cells_in_the_ending": 1, "outer_planes_before_relaxing": "Si, Co at 0.9 Å, Al at 1.6 Å, Co at 2.3 Å", "on_the_relaxed_bare_face": "each element's outermost atom lies at a depth of 0.0 Å for Si, 0.8 Å for Co and 1.4 Å for Al", "note": "The lattice lengths are the unstrained crystal's, and the bare levels the strained film's.", "bare_work_function_eV": 5.14}, "fit": "1 cell of Co₂AlSi₂(0001) on 1 of Ir₂P(111), with [1-210] along [10-1], in 13.2 Å² and 27 atoms; the film is strained by +0.7% and +0.7% in the plane and −0.1% along its normal", "values": {"work_of_separation_J_per_m2": 3.96, "shortest_distance_across_A": 2.44, "contact_potential_eV": 0.1}, "standard_errors": {}, "definitions": {"work_of_separation_J_per_m2": "The energy to part the interface into two relaxed slabs, with the film still strained.", "shortest_distance_across_A": "The shortest distance between an atom of the substrate and one of the film.", "contact_potential_eV": "The film's work function less the substrate's, on the bare faces that join."}, "search": ["the learned potential PET-MAD, with D3's dispersion, relaxed 32 placings, and has a work of separation of 4.54 J/m² for this one", "Ir₂P ends, before relaxing and in one cell of its face, in Ir, P at 0.8 Å, Ir at 1.6 Å", "Co₂AlSi₂ ends, before relaxing and in one cell of its face, in Si, Co at 0.9 Å, Al at 1.6 Å, Co at 2.3 Å"], "other_endings": [], "bonding": "shortest distance across 2.44 Å (Si–P, the film's atom first); contacts within 1.17 times their covalent radii and 0.7 Å of both atoms' shortest: Si–P 7.5 per nm² at 2.44 Å, Si–Ir 22.6 per nm² at 2.51 Å, Al–Ir 7.5 per nm² at 2.67 Å, Co–Ir 22.6 per nm² at 2.86–2.87 Å", "structure": {"cell_A": [[3.911, 0.0, 0.0], [-1.955, 3.387, 0.0], [0.0, 0.0, 38.4]], "symbols": "Ir P Ir Ir P Ir Ir P Ir Ir P Ir Si Co Al Co Si Si Co Al Co Si Si Co Al Co Si", "substrate_atoms": 12, "positions_from_the_learned_potential_A": [[0.0, 2.25, 6.88], [-1.95, 3.38, 7.54], [1.96, 1.13, 8.44], [-1.95, 3.39, 9.98], [1.96, 1.13, 10.8], [-0.0, 2.26, 11.59], [1.96, 1.13, 13.21], [-0.0, 2.26, 13.95], [-0.0, 0.0, 14.79], [-0.0, 2.26, 16.45], [-0.0, 0.0, 17.06], [1.96, 1.13, 18.35], [-0.0, 2.27, 31.52], [-0.0, 0.01, 30.78], [1.95, 1.14, 30.12], [-0.0, 2.27, 29.25], [-0.0, 0.01, 28.46], [0.0, 2.26, 27.02], [0.0, 0.01, 26.19], [1.96, 1.14, 25.45], [0.0, 2.26, 24.71], [0.0, 0.01, 23.89], [0.0, 2.27, 22.47], [0.0, 0.01, 21.64], [1.96, 1.14, 20.98], [0.0, 2.26, 20.1], [0.0, 0.0, 19.41]], "relaxed_positions_A": [[0.0, 2.25, 6.88], [-1.95, 3.38, 7.54], [1.96, 1.13, 8.44], [-1.95, 3.39, 9.98], [1.96, 1.13, 10.8], [0.0, 2.26, 11.59], [1.96, 1.13, 13.21], [-0.0, 2.26, 13.95], [-0.0, 0.0, 14.81], [-0.0, 2.26, 16.57], [-0.01, 0.01, 17.06], [1.95, 1.14, 18.41], [-0.01, 2.27, 31.63], [-0.01, 0.01, 30.89], [1.94, 1.14, 30.23], [-0.01, 2.27, 29.36], [-0.01, 0.01, 28.57], [-0.01, 2.27, 27.13], [-0.01, 0.01, 26.3], [1.95, 1.14, 25.56], [-0.01, 2.27, 24.82], [-0.01, 0.01, 23.99], [-0.01, 2.26, 22.59], [-0.01, 0.01, 21.74], [1.95, 1.14, 21.08], [-0.01, 2.26, 20.18], [-0.01, 0.01, 19.51]], "largest_force_eV_per_A": 0.026}, "run_times": ["structure search with the learned potential PET-MAD and D3 (27 atoms): 89 s on 16 vCPUs (AMD EPYC).", "r²SCAN+rVV10 relaxation of a slab in our DFT code, 3 runs (12 to 27 atoms): 20 to 54 s each on 16 vCPUs (AMD EPYC).", "r²SCAN+rVV10 single point of a slab in our DFT code, 3 runs (12 to 27 atoms): 12 to 57 s each on 16 vCPUs (AMD EPYC)."]}